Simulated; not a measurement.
{"formula": "BaPt2S3", "space_group": "P4_12_12", "property": "point defect", "of": {"defect": "P on S's site", "site": ["S", "4a", 0.7444, 0.7444, 0]}, "method": {"name": "HSE06 supercell at one k-point, with the atoms held where r²SCAN left them after a search in PBEsol, and corrected for its size", "program": "VASP 6.6.1, with our DFT code for the band gap and the permittivities, and pydefect 0.10.1 for the correction"}, "notes": ["Only the nearest neighbours are listed, so longer bonds may be left out.", "The remaining notes are on the crystal's structure and ground state.", "The gap in r²SCAN is typically 20 to 30% too narrow, by our tests."], "caution": "Some of these results are doubtful; see the notes after them.", "structure": {"cell": {"a": 6.815, "c": 12.387}, "sites": [["Ba", "4a", 0.1768, 0.1768, 0], ["Pt", "8b", 0.0062, 0.25, 0.3749], ["S", "4a", 0.7444, 0.7444, 0], ["S", "8b", 0.165, 0.256, 0.7461]], "relaxed_in": "r²SCAN", "starting_structure": "a measured one from the Crystallography Open Database"}, "values": {"host_band_gap_eV": 2.07, "stable_charges": null, "transition_levels": [{"charges": "+1/-1", "above_valence_band_eV": null, "below_conduction_band_eV": null}]}, "ground_state": {"method": "r²SCAN", "program": "our DFT code", "energy_above_hull_meV_per_atom": 0, "magnetic_order": "none"}, "notes_on_the_results": {"notes": ["Charges from +1 to −1 were calculated, in a supercell of 48 atoms whose images lie 9.6 Å apart. There, at one mean-value k-point, away from Γ, VASP relaxed ten defect structures with PBEsol, and then, with r²SCAN, the best at each charge that the defect held. A relaxation stops, often at its first step in the second functional, once it is predicted to gain under 4 meV more in the first or 8 meV in the second, and that gain is counted. One that runs out of steps may have up to 50 meV left. The size correction (after Kumagai and Oba) uses a static permittivity of 13.5 to 17.0 by axis. Of two sites it is on the one that is lowest at a charge of −1, by 1.47 eV in PBEsol. Its other charges were started only there, and on another site its levels may differ.", "VASP then ran HSE06 on two of the defect's structures and on the perfect cell, with the atoms held. Those are the states that were stable in r²SCAN or might become so, and the hybrid hasn't tested any other charge. The valence-band top is the perfect cell's highest level, moved by r²SCAN's step from its k-point to the true top, and the gap of 2.1 eV is HSE06's by our DFT code. These values leave out spin–orbit coupling, which narrows the ground state's gap by 0.02 eV.", "The study in r²SCAN has these doubts. At a charge of +1, but for the move of the valence-band top to HSE06's, holes are bound hardly more deeply than in the perfect crystal, if at all, and may lie on the host. So that charge isn't counted. Whether a charge more positive than 0 is stable isn't known, since that turns on an energy that this method can't give. The hybrid ran only on its structures, so a level beside a charge of +1 isn't settled here either.", "As the Fermi level rises through the gap, the defect's charge seems to go from +1 to −1. (+1/−1) isn't settled: at a charge of 0, the search for a trapped hole found only one that has at most a quarter of its orbital on any one atom, and whose depth this method can't give. Whatever that state's energy, the charges +1 and −1 cross 0.34 eV above the valence-band top and 1.73 eV below the conduction-band bottom, so the acceptor level is at least that deep. The charge of +1 may not be stable at all, since the state at a charge of 0 may lie lower.", "Counting from the valence-band top, the study from r²SCAN's energies, in the same gap, has (+1/−1) unsettled at 0.43 eV. Not all of that study's levels are settled.", "At a charge of −1, it has 4 Pt at 2.28 Å, where S had 4 Pt at 2.30 Å. At a charge of +1, it has 4 Pt at 2.21 to 2.31 Å, where S had 4 Pt at 2.30 Å.", "Another form of this crystal is 4 meV per atom lower, so this one may be unstable to a distortion that this supercell can't hold."], "on_the_method": {"known_error": "Only two deep acceptors' levels were checked, which were 0.06 and 0.13 eV deeper than measured."}}, "run_times": {"this_property": ["Our DFT code, r²SCAN single point (24 atoms, 16 k-points): 16 s on 4 vCPUs (AMD EPYC).", "Our DFT code, HSE06 single point with band energies (24 atoms, 32 k-points, bands at 3 k-points): 3.0 min on 32 vCPUs (AMD EPYC).", "Our DFT code, r²SCAN single point with band energies (24 atoms, 75 k-points, bands at 4 k-points): 16 s on 16 vCPUs (AMD EPYC).", "Our DFT code, r²SCAN DFPT Γ-point phonons, permittivity and Born charges with their ground state (24 atoms, 36 k-points, further k-points of its own for the field's response): 3.7 min on 16 vCPUs (AMD EPYC).", "pydefect, finite-size charge corrections, 15 runs: 2 to 5 s each on 4 vCPUs (AMD EPYC), summing to 49 s.", "Its runs, timed or not, include those on the perfect crystal, and the semilocal search for the defect's structures."]}}